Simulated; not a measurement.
{"formula": "Ba4TeSe3", "space_group": "Pmmm", "property": "lattice thermal conductivity", "of": {"temperature_K": 300}, "method": {"name": "the phonons' Boltzmann equation with three-phonon, four-phonon and isotope scattering, and wave-like tunnelling between branches, on forces from r²SCAN+rVV10", "program": "The DFT code, phono3py 4.13 and FourPhonon 1.3, with our own scripts for the force constants", "known_error": "In our test of r²SCAN near 300 K on 44 crystals that are bonded in three dimensions, it lay typically 13% above single crystals' measured values and 50% above polycrystals', and one in ten was off by a factor of 2."}, "notes": ["Te and Se are ordered here on sites with like surroundings, over which a real sample may mix them at random. The conductivity is the ordered model's. Scattering by disorder is left out, so the disordered alloy's may be several times lower, above all where it mixes unlike masses.", "The conductivity is a mean over directions, for the perfect lattice as it is at 0 K, whether or not that survives to this temperature.", "The force constants were fitted to the forces in 140 randomly displaced supercells, with Born charges found by perturbation theory with r²SCAN.", "The strongest bonds set the cubic forces' share, which says little of a loosely held atom.", "The carriers' medians are weighted by the heat that each mode carries, and that of the free path needn't be the product of the other two. These medians follow whichever modes still carry the heat, so more scattering can raise them.", "Branches are counted from the lowest at each wavevector.", "The phonons' mesh has 1,309 wavevectors, and a listed mode's share of the heat is that of all its equivalent wavevectors together. The modes nearest Γ also stand for the longer waves that the mesh misses, so their shares, and those of the lowest frequencies, depend on the mesh.", "Tunnelling between branches is in the conductivity, and is left out of the shares of the heat and of the medians.", "An element's sites are numbered in the order in which the structure lists them.", "Wavevectors q are in the reciprocal axes of the conventional cell.", "The values leave out spin–orbit coupling.", "The remaining notes are on the crystal's structure and ground state.", "The gap in r²SCAN+rVV10 is typically 20 to 30% too narrow, by our tests.", "With spin–orbit coupling a gap in r²SCAN+rVV10 is usually too narrow, so it needn't be nearer the real one than the gap without."], "structure": {"cell": {"a": 4.738, "b": 6.729, "c": 9.503}, "sites": [["Ba", "1a", 0, 0, 0], ["Ba", "1c", 0, 0, 0.5], ["Ba", "2t", 0.5, 0.5, 0.2625], ["Te", "1e", 0, 0.5, 0], ["Se", "1g", 0, 0.5, 0.5], ["Se", "2s", 0.5, 0, 0.253]], "relaxed_in": "r²SCAN+rVV10", "starting_structure": "a calculated one from the Open Quantum Materials Database"}, "values": {"conductivity_W_per_m_K": 4.7, "conductivity_by_axis_W_per_m_K": {"a": 4.7, "b": 4.8, "c": 4.5}, "isotopically_pure_conductivity_W_per_m_K": 4.7, "conductivity_in_100_nm_grains_W_per_m_K": 3.1, "conductivity_by_axis_within_one_100_nm_grain_W_per_m_K": {"a": 3.3, "b": 3.2, "c": 2.9}, "frequency_below_which_heat_is_carried_in_100_nm_grains_cm-1": {"50%": 55, "90%": 91}, "percent_of_heat_by_the_lowest_three_branches_in_100_nm_grains": 46, "lattice_thermal_diffusivity_mm2_per_s": 4.4, "isochoric_heat_capacity_MJ_per_m3_K": 1.07, "heat_carriers": {"median_free_path_nm": 30, "median_speed_km_per_s": 1.7, "median_lifetime_ps": 16, "percent_of_heat_capacity_that_carries_half_the_heat": 4.6}, "frequency_below_which_heat_is_carried_cm-1": {"50%": 47, "90%": 87}, "percent_of_heat_by_frequency_cm-1": {"0 to 10": 7, "10 to 20": 12, "20 to 30": 11, "30 to 40": 11, "40 to 50": 13, "50 to 60": 14, "60 to 70": 9, "70 to 80": 8, "80 to 90": 8, "90 to 100": 3, "over 100": 5}, "percent_of_heat_by_branch": {"1": 30, "2": 16, "3": 12, "4": 7, "5": 4, "6": 4, "7 to 24": 26}, "modes_that_carry_the_most_heat": [{"branch": 1, "at": "q = (0, 1/11, 0)", "equivalent_wavevectors": 2, "frequency_cm-1": 8, "speed_km_per_s": 1.7, "lifetime_ps": 830, "percent_of_heat": 2.0}, {"branch": 2, "at": "q = (0, 1/11, 0)", "equivalent_wavevectors": 2, "frequency_cm-1": 8, "speed_km_per_s": 1.7, "lifetime_ps": 760, "percent_of_heat": 1.8}, {"branch": 1, "at": "q = (1/17, 1/11, 1/7)", "equivalent_wavevectors": 8, "frequency_cm-1": 14, "speed_km_per_s": 1.8, "lifetime_ps": 210, "percent_of_heat": 1.8}, {"branch": 1, "at": "q = (1/17, 0, 0)", "equivalent_wavevectors": 2, "frequency_cm-1": 7, "speed_km_per_s": 1.7, "lifetime_ps": 760, "percent_of_heat": 1.6}, {"branch": 1, "at": "q = (0, 0, 1/7)", "equivalent_wavevectors": 2, "frequency_cm-1": 9, "speed_km_per_s": 1.7, "lifetime_ps": 580, "percent_of_heat": 1.6}, {"branch": 1, "at": "q = (1/17, 0, 1/7)", "equivalent_wavevectors": 4, "frequency_cm-1": 11, "speed_km_per_s": 1.6, "lifetime_ps": 390, "percent_of_heat": 1.6}, {"branch": 2, "at": "q = (1/17, 0, 1/7)", "equivalent_wavevectors": 4, "frequency_cm-1": 11, "speed_km_per_s": 1.8, "lifetime_ps": 250, "percent_of_heat": 1.3}, {"branch": 1, "at": "q = (1/17, 2/11, 1/7)", "equivalent_wavevectors": 8, "frequency_cm-1": 19, "speed_km_per_s": 1.7, "lifetime_ps": 140, "percent_of_heat": 0.9}], "heat_capacity_weighted_anharmonic_linewidth_percent_of_frequency": 1.3, "cubic_forces_at_classical_thermal_displacements_percent_of_harmonic": 20, "four_phonon_percent_of_heat_carrying_phonons_scattering": 14, "tunnelling_percent_of_conductivity": 3}, "ground_state": {"method": "r²SCAN+rVV10", "program": "dft", "energy_above_hull_meV_per_atom": 19, "magnetic_order": "none"}, "notes_on_the_results": {"notes": ["The conductivity would be 21% higher without four-phonon scattering, and 1% lower in the relaxation-time approximation.", "Our own correction for the longest sound waves, which phono3py's mesh samples poorly, gives 7% of the conductivity.", "The grains' walls are taken to scatter every phonon. The conductivity in grains includes 0.12 W/(m K) of tunnelling, which was calculated again with the walls' scattering added to the modes' widths. The values by axis within one grain include tunnelling.", "By the fitted force constants, the lowest optical mode at Γ is 48 cm⁻¹, moving the atoms mostly along a, with 62% of its kinetic energy on Ba (37% on Ba1 and 20% on Ba3), 19% on Te and 18% on Se (13% on Se2); and the lowest mode of the waves that double the cell, at q = (0, 0, 1/2), is 29 cm⁻¹, moving the atoms mostly along b, with 56% of its kinetic energy on Ba (30% on Ba1 and 25% on Ba3), 29% on Te and 15% on Se (15% on Se2). Under 40 cm⁻¹ the fit can be off by tens of cm⁻¹, and can hide a weak instability. A mode can be low because its atoms are heavy, so these shares needn't show which atom is held most loosely.", "A separate calculation of its harmonic spectrum, by frozen waves, found no imaginary mode at its own wavevectors."]}, "run_times": {"this_property": ["Drawing of randomly displaced supercells: 1 s on 4 vCPUs (Intel Xeon).", "r²SCAN+rVV10 single point, 112 runs: from 7 s (32 atoms, 6 k-points) to 21 s (40 atoms, 12 k-points) on 16 vCPUs, summing to 25 min.", "r²SCAN+rVV10 single point, 32 runs: from 19 s to 28 s (both of those: 24 atoms, 2×2×2 k-mesh) on 4 vCPUs (AMD EPYC), summing to 13 min.", "r²SCAN DFPT permittivity and Born charges with their ground state (8 atoms, 48 k-points, further k-points of its own for the field's response): 33 s on 16 vCPUs (AMD EPYC).", "phono3py and FourPhonon, phonon Boltzmann transport with three-phonon scattering and randomly sampled four-phonon processes, after a fit of force constants to given forces (8 atoms, 1,309 three-phonon q-points): 3.6 min on 16 vCPUs (AMD EPYC).", "Together these used 8.5 vCPU-hours."]}}